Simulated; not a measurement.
{"formula": "MnCoGe", "space_group": "Pnma", "property": "dilute substitutional solute", "of": {"solute": "W"}, "method": {"name": "r²SCAN supercell, relaxed in a fixed cell and corrected for its strain", "program": "dft", "known_error": "In pure non-magnetic metals, plain r²SCAN missed 22 measured heats of solution by 0.13 eV on average and up to 0.5, 32 changes of volume by 0.6 Å³ and up to 3.8, with transition metals' the worst, and 18 bindings with a vacancy by 0.07 eV and up to 0.2, and all three heats at saturation were 0.3 to 0.7 eV too high; no compound was checked; no magnet was checked in this functional."}, "notes": ["One atom of W took the place of one of Mn or Co or Ge in a ferromagnetic supercell of 72 atoms that repeats every 9.8 Å, and the atoms were relaxed in the fixed cell. Each of three unlike sites was calculated.", "The remaining notes are on the crystal's structure and ground state.", "A real form can lie above another if it is made at high pressure or temperature. DFT can also misrank two forms, as r²SCAN puts rutile above anatase, and hcp Co above bcc.", "r²SCAN puts the magnetic metals Cr, Fe and Co too low in energy beside many of their compounds, so one that has been made can seem unstable, most of all where that element is among its competing phases.", "r²SCAN can give a metal moments that are too large, or that the real one lacks, and can choose the wrong order.", "r²SCAN's large moments on Mn made several metals' volumes over 5% too large in our tests."], "structure": {"cell": {"a": 5.903, "b": 3.828, "c": 6.89}, "sites": [["Mn", "4c", 0.0147, 0.25, 0.194], ["Co", "4c", 0.161, 0.25, 0.558], ["Ge", "4c", 0.2707, 0.25, 0.882]], "relaxed_in": "r²SCAN", "starting_structure": "a calculated one from the Materials Project"}, "values": {"replaces": "Mn", "heat_of_solution_from_its_element_eV": 0.71, "chemical_potential_of_the_replaced_atom_for_that_heat_from_its_element_eV": -0.31, "heat_of_solution_at_saturation_eV": 0.71, "change_of_volume_Å3_per_solute_atom": 3.2, "solute_moment_μB": 0.4}, "ground_state": {"method": "r²SCAN", "program": "dft", "energy_above_hull_meV_per_atom": 21, "magnetic_order": "ferromagnetic"}, "notes_on_the_results": {"notes": ["Its heat of solution on Mn is 0.71 eV, counted from bcc W (space group Im-3m). That is for the growth of the host that favours the solute most, with a chemical potential, counted from the element at 0 K, of −0.31 eV for Mn, in equilibrium with elemental Ge and solid Mn₅Ge₃ from the Materials Project. The heat would be 1.98 eV on Co and 2.59 eV on Ge, in the growth that favours each. None of the compounds of W that were calculated would form first in that growth, so the heat at saturation is the same. The higher the heat at saturation, the less dissolves.", "With the W on Mn, relaxing moves the nearest atoms: 5 Ge by 0.02 Å outwards; 6 Co by 0.01 Å inwards on average; 2 Mn by under 0.01 Å. The W ends 0.04 Å off the site, and as nearest neighbours has 5 Ge at 2.61 to 2.67 Å, 6 Co at 2.66 to 2.86 Å and 2 Mn at 3.06 Å. By the cell's stress and the host's bulk modulus, each atom of W would swell the crystal by 3.2 Å³, or 24% of a mean atom's volume. The W has a moment of 0.36 μB, along the host's. It changes the crystal's net moment by −1.12 μB.", "On Co the W would change the volume by +8.9 Å³, has a moment of 0.44 μB against the host's, and has 4 Ge at 2.45 to 2.50 Å, 6 Mn at 2.71 to 2.81 Å and 2 Co at 2.86 Å. On Ge it would change the volume by +6.3 Å³, has a moment of 0.40 μB against the host's, and has 4 Co at 2.32 to 2.43 Å and 5 Mn at 2.60 to 2.81 Å.", "No site between the atoms was calculated. Each cell was relaxed again after the W had been pushed 0.3 Å off its place, so that no symmetry could hold it. That gained no more than 0.02 eV. A lower form may still have been missed. Zero-point motion and the entropy of vibrations are left out.", "The remaining notes are on the crystal's structure and ground state.", "The crystal lies 21 meV per atom above another structure of this formula, one built by analogy with a form of MnRhGe, in space group Ima2."]}, "run_times": {"this_property": ["Choice of a supercell: 2 s on 16 vCPUs (Intel Xeon).", "r²SCAN single point (12 atoms, 960 k-points, spin-polarised): 2.5 min on 4 vCPUs (Intel Xeon 6975P-C).", "r²SCAN single point, 11 runs (spin-polarised): from 44 s (12 atoms, 960 k-points) to 16 min (72 atoms, 160 k-points) on 16 vCPUs (AMD EPYC), summing to 62 min.", "r²SCAN relaxation in a fixed cell, 9 runs (72 atoms, 18 k-points, spin-polarised): from 3.1 min (4 steps) to 6.4 min (8 steps) on 16 vCPUs, summing to 41 min.", "Together these used 28 vCPU-hours.", "Its runs, timed or not, include those on the perfect crystal, but not any shared ones behind its elements' energies and its competing phases."]}}